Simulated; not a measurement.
{"formula": "FePd5S", "space_group": "P4/mmm", "property": "Bader charges", "method": {"name": "r²SCAN, with Bader's analysis of the density", "program": "our DFT code", "known_error": "In our tests on over 100 crystals, our DFT code's and VASP's mean charges of an element differed by 0.01 e in the median, and by about 0.3 e at most, in perchlorates, where our DFT code's match a calculation with all the electrons."}, "notes": ["Sites are numbered by element in the order of the structure's list, and are given only where an element's atoms differ by 0.05 e or more.", "A Bader charge is not an oxidation state: in a salt it's usually smaller, and in an alloy it also counts how the atoms share the space.", "Our own script averages the atoms' charges, and gives any maximum of the density on a bond between two like atoms of a non-metal or metalloid to those atoms.", "Electrons between the atoms, as in an electride, count as an atom's unless the density has a maximum there.", "The remaining notes are on the crystal's structure and ground state.", "r²SCAN can give a metal moments that are too large, or that the real one lacks, and can choose the wrong order."], "values": {"mean_charges_e": {"Fe": 0.87, "Pd": -0.09, "S": -0.42}, "charges_of_unlike_sites_e": {"Pd1": -0.26, "Pd2": -0.05}, "mean_basin_volumes_Å3": {"Fe": 10.9, "Pd": 15.9, "S": 14.2}}, "structure": {"cell": {"a": 3.917, "c": 6.826}, "sites": [["Fe", "1a", 0, 0, 0], ["Pd", "1c", 0.5, 0.5, 0], ["Pd", "4i", 0, 0.5, 0.2805], ["S", "1d", 0.5, 0.5, 0.5]], "relaxed_in": "r²SCAN", "starting_structure": "a calculated one from the Alexandria database"}, "ground_state": {"method": "r²SCAN", "program": "our DFT code", "energy_above_hull_meV_per_atom": 38, "magnetic_order": "antiferromagnetic"}, "run_times": {"this_property": ["Our DFT code, r²SCAN single point with Bader charges (14 atoms, 484 k-points, spin-polarised): 28 s on 16 vCPUs (AMD EPYC)."]}}